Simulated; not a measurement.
{"formula": "Sr2Au3Al4Ge", "space_group": "P-4m2", "property": "orbital make-up of the electronic states", "method": {"name": "r²SCAN, with Löwdin's projections of the states", "program": "our DFT code", "known_error": "In our tests on 61 crystals, our DFT code and VASP agreed within 0.05 eV on a centre and 1 point on a share nine times in ten, but another choice of orbitals often changes a share by 10 to 60% of itself, and typically moves a centre by 0.1 eV, or by 0.3 for an early metal's d and 0.7 for a metal's p."}, "notes": ["Our DFT code projects the states on free atoms' orbitals, made orthogonal by Löwdin's method, and our own script averages over energy, so counts and shares are approximate.", "A shell's centre is the mean energy of the middle 80% of its filled states, over all its element's atoms, and its marks are the means around their 10% and 90% points. Its count includes its share of the bonds, so a formally empty shell has one too.", "Energies are from the Fermi level, and states are counted down to −12 eV, or −17 for Al 3p, Ge 4s and Ge 4p. A shell may have gaps between its marks, so its centre is a mean and needn't be a level. Weight in a distant band can pull a mark far out, and the centre too.", "Densities of states are of both spins, and are converged to about 5%, except beside narrow peaks and in dips. Those at the Fermi level are averaged over about 0.1 eV, so beside a steep edge they take in its tail.", "The rest of the states lies in shells that aren't named, such as most elements' outer s, or in no orbital, as between the atoms. Most metals' empty p shells aren't projected on, so their neighbours' counts and shares take in part of that weight.", "The empty d shell of Sr is projected on for the shares, and not for the counts.", "The d shell of Sr is wide enough to take in part of the neighbours' states, so its weight at the Fermi level can be too high.", "These states are calculated without spin–orbit coupling, which would split Au 5d."], "structure": {"cell": {"a": 4.464, "c": 10.624}, "sites": [["Sr", "2g", 0, 0.5, 0.2479], ["Au", "1a", 0, 0, 0], ["Au", "2g", 0, 0.5, 0.6276], ["Al", "1c", 0.5, 0.5, 0.5], ["Al", "1d", 0, 0, 0.5], ["Al", "2g", 0, 0.5, 0.8675], ["Ge", "1b", 0.5, 0.5, 0]], "relaxed_in": "r²SCAN", "starting_structure": "a calculated one from the Alexandria database"}, "values": {"filled_shells": {"Au 5d": {"electrons_per_atom": 9.6, "centre_eV": -5.41, "lower_mark_eV": -6.3, "upper_mark_eV": -4.3}, "Al 3p": {"electrons_per_atom": 2.4, "centre_eV": -3.09, "lower_mark_eV": -7.3, "upper_mark_eV": -0.4}, "Ge 4s": {"electrons_per_atom": 1.4, "centre_eV": -8.53, "lower_mark_eV": -10.5, "upper_mark_eV": -2.7}, "Ge 4p": {"electrons_per_atom": 3.1, "centre_eV": -3.39, "lower_mark_eV": -7.0, "upper_mark_eV": -0.9}}, "states_at_the_fermi_level_per_eV_per_atom": 0.4, "mean_states_per_eV_per_atom_in_ranges_from_the_fermi_level": {"−1.5 to 0 eV": 0.4, "−0.3 to 0 eV": 0.41, "0 to 0.3 eV": 0.42, "0 to 1.5 eV": 0.3}, "shares_at_the_fermi_level_percent": {"Al 3p": 42, "Sr 4d": 24, "Ge 4p": 7, "Au 5d": 6, "Ge 4s": 2, "the rest": 18}, "states_at_the_fermi_level_per_eV_per_atom_of_its_element": {"Sr 4d": 0.49, "Au 5d": 0.083, "Al 3p": 0.43, "Ge 4s": 0.071, "Ge 4p": 0.29}}, "ground_state": {"method": "r²SCAN", "program": "our DFT code", "energy_above_hull_meV_per_atom": 37, "magnetic_order": "none"}, "notes_on_the_results": {"notes": ["Within 1.5 eV of the Fermi level the density of states, per eV and atom and averaged over about 0.1 eV, is highest (0.49) at −0.45 eV. Within 1.5 eV of the Fermi level it is lowest (0.20) at +1.35 eV."]}, "run_times": {"this_property": ["Our DFT code, r²SCAN single point with density of states, 2 runs (10 atoms, 256 k-points, 1,575-point k-mesh for the density of states): 23 to 34 s each on 16 vCPUs (AMD EPYC).", "Of these, the runs added for the analysis of the shells (methods run: r²SCAN) used 9.1 vCPU-minutes.", "Of these, the runs added for the analysis of the Fermi level (methods run: r²SCAN) used 6.1 vCPU-minutes.", "A calculation may also rest on runs that weren't added for it."]}}